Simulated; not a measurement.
{"material": "YPt₂ on Ga₂AsP(001)", "family": "metallic compounds on III–V and II–VI semiconductors", "design": {"semiconductor": "Ga2AsP", "face": "(001)", "contact": "YPt2"}, "name": "YPt₂ on Ga₂AsP(001)", "semiconductor": "Ga2AsP", "semiconductor_face": "(001)", "contact": "YPt2", "contact_structure": "relaxed from COD 2310882", "contact_space_group": "Fd-3m", "spin": "none, so any magnetic order is left out", "terminating_element": null, "segregated_element": null, "method": "Periodic cells of alternating semiconductor and contact, each with two interfaces and its own orientation of the contact, which takes the strain. The learned potential PET-MAD chose each cell's endings and arrangement. Our DFT code then relaxed all but the semiconductor's middle in r²SCAN (with that build's own PAW datasets, at 570 eV). That build's own runs of the bulk crystals set its energies and levels against tables of the crystals' lattices, energies of formation and HSE06 band edges. Those tables and the comparison with measurements were made beforehand, with older builds of our DFT code. A barrier joins r²SCAN's Fermi level to the bulk's HSE06 band edges through the electrostatic potential in that middle, with spin–orbit coupling in the valence edge. It and the interface energy are means of the cell's two interfaces. The interface energy is against the bulk semiconductor and the strained contact, whose strain energy is the learned potential's, at the chemical potentials given, which are in the middle of any range that is left free, and against the pure element for any added atoms. That with no reservoir has each cell at the potentials that favour it least, of those that the two crystals allow with the difference between the two mixed elements held as given. A relaxation has settled once its forces are under 0.12 eV/Å and the next step promises under 0.03 eV, or once they are under 0.35 eV/Å and two steps have gained under 0.03 eV.", "check_against_measurements": {"summary": "This method failed its comparison with measurements on such contacts. Against 47 published barriers of cleanly laid contacts on III–V crystals, nearly all pure metals and two on an antimony-covered face, it was 0.30 eV off (root mean square), and 0.19 eV too low on average. The difference between two contacts on one crystal was 0.22 eV off, which is worse than the 0.17 eV of predicting none, though the difference between two semiconductors under one metal did beat that. These compounds, the ordered alloys and interface energies are unchecked. So these values are this method's, and aren't known to be a real contact's.", "properties": {}}, "notes": ["arsenic's chemical potential is against its layers as r²SCAN relaxed them, which lie much further apart than in grey arsenic", "every interface is clean and at 0 K; the search lets the outer 3 to 4 Å of each crystal mix, which for a reactive metal can take up most or all of the contact, as that may be only 11 Å thick", "the search is short and can miss the lowest arrangement, and the barriers have no image lowering or band bending", "the k-mesh is shifted to leave out the zone's centre, so states at a band's very edge aren't sampled; a negative barrier means that the Fermi level lies in the band, and its size is rough", "VASP supplied the band edges' small steps from the k-mesh to the true extrema, and the spin–orbit shift", "the two mixed elements' chemical potentials differ as the energies of formation of GaAs and GaP do, or as nearly as the contact allows", "Ga₂AsP is an ordered crystal, which stands for the alloy with equal parts"], "caution": "Some of these results are doubtful; see the notes after them.", "electron_barrier_eV": 0.86, "hole_barrier_eV": 0.94, "hse06_band_gap_eV": 1.81, "interface_energy_J_per_m2": null, "interface_energy_with_no_reservoir_J_per_m2": null, "values_are": "means over the cells", "cells_without_a_result": 0, "barrier_standard_error_eV": 0.1, "barrier_standard_error_is": "from the 0.14 eV by which such a contact's cells usually scatter", "chemical_potentials_against_the_elements_eV": {"Ga": -0.44, "As": -0.44, "P": -0.59, "Y": -1.78, "Pt": -0.89}, "cells": [{"contact_face": "(111)", "contact_strains_percent": [2.8, -1.1], "area_angstrom2": 77.2, "formula": "As25Ga44P20Pt31Y18", "electron_barrier_eV": 0.87, "hole_barrier_eV": 0.94, "interface_energy_J_per_m2": null, "rough_electron_barriers_at_the_semiconductors_upper_and_lower_faces_from_the_field_in_its_middle_eV": [0.82, 0.92], "k_mesh": [6, 2, 1], "largest_force_eV_per_angstrom": 0.092, "relaxation_settled": true, "thickest_mixed_layer_angstrom": 1.0, "contact_atoms": 49, "contact_atoms_over_3.6_angstrom_from_the_semiconductors": 26, "structure_from_the_learned_potential": {"lattice_angstrom": [[3.93, 3.931, 0.0], [-11.791, 7.861, 0.0], [1.403, 1.661, 37.385]], "species": ["Y", "Y", "Y", "Pt", "Pt", "Pt", "Y", "Y", "Y", "Pt", "Pt", "Pt", "Pt", "Ga", "Pt", "Ga", "Ga", "Y", "Ga", "As", "As", "As", "As", "As", "Ga", "Ga", "Ga", "Ga", "Ga", "P", "P", "P", "P", "P", "Ga", "Ga", "Ga", "Ga", "Ga", "As", "As", "As", "As", "As", "Ga", "Ga", "Ga", "Ga", "Ga", "P", "P", "P", "P", "P", "Ga", "Ga", "Ga", "Ga", "Ga", "As", "As", "As", "As", "As", "Ga", "Ga", "Ga", "Ga", "Ga", "P", "P", "P", "P", "P", "Ga", "Ga", "Ga", "Ga", "Ga", "As", "As", "As", "As", "As", "Ga", "Ga", "Ga", "Ga", "Ga", "P", "P", "P", "P", "P", "Ga", "Ga", "Ga", "Ga", "Ga", "As", "As", "As", "As", "As", "Y", "Y", "Y", "Y", "Pt", "Y", "Pt", "Pt", "Pt", "Pt", "Pt", "Pt", "Pt", "Pt", "Pt", "Pt", "Y", "Y", "Y", "Pt", "Pt", "Pt", "Y", "Y", "Y", "Pt", "Pt", "Pt", "Pt", "Pt", "Pt", "Pt", "Pt", "Pt"], "cartesian_positions_angstrom": [[-2.988, 5.641, -14.86], [2.102, 4.128, -14.908], [-8.243, 6.739, -14.874], [-5.893, 4.738, -14.215], [-7.323, 9.451, -14.251], [-0.866, 3.776, -13.917], [-10.642, 8.92, -13.762], [-3.817, 2.611, -13.661], [-5.259, 7.772, -13.495], [-8.78, 10.758, -12.513], [-1.4, 1.661, -12.346], [-9.853, 6.733, -12.249], [-7.276, 5.807, -12.104], [-2.45, 7.362, -12.137], [-4.341, 5.528, -12.07], [0.784, 3.76, -11.997], [-7.99, 8.32, -11.895], [-2.002, 4.314, -11.04], [-11.414, 7.959, -10.716], [0.04, 6.135, -10.051], [-3.928, 9.106, -9.798], [0.034, 2.269, -9.747], [-4.018, 6.457, -9.728], [-7.88, 9.675, -9.704], [-2.025, 1.966, -8.366], [-5.875, 9.696, -8.328], [-1.906, 6.033, -8.354], [-5.97, 5.849, -8.314], [1.975, 1.98, -8.24], [-9.822, 7.802, -6.996], [-5.86, 3.945, -6.926], [-5.928, 7.796, -6.93], [1.968, 3.969, -6.961], [-1.975, 3.978, -7.031], [-7.861, 7.862, -5.61], [-3.93, 3.931, -5.61], [-3.93, 7.862, -5.61], [0.0, 0.0, -5.61], [-0.0, 3.931, -5.61], [-7.861, 9.827, -4.171], [-3.93, 5.896, -4.171], [-7.861, 5.896, -4.171], [-0.0, 1.965, -4.171], [-0.0, 5.896, -4.171], [-9.826, 9.827, -2.731], [-5.896, 5.896, -2.731], [-5.896, 9.827, -2.731], [-1.965, 1.965, -2.731], [-1.965, 5.896, -2.731], [-9.826, 7.862, -1.39], [-5.896, 3.931, -1.39], [-5.896, 7.862, -1.39], [1.965, 3.931, -1.39], [-1.965, 3.931, -1.39], [-7.861, 7.862, -0.048], [-3.93, 3.931, -0.048], [-3.93, 7.862, -0.048], [0.0, 0.0, -0.048], [-0.0, 3.931, -0.048], [-7.861, 9.827, 1.39], [-3.93, 5.896, 1.39], [-7.861, 5.896, 1.39], [-0.0, 1.965, 1.39], [-0.0, 5.896, 1.39], [-9.826, 9.827, 2.83], [-5.896, 5.896, 2.83], [-5.896, 9.827, 2.83], [-1.965, 1.965, 2.83], [-1.965, 5.896, 2.83], [-9.826, 7.862, 4.172], [-5.896, 3.931, 4.172], [-5.896, 7.862, 4.172], [1.965, 3.931, 4.172], [-1.965, 3.931, 4.172], [-7.861, 7.862, 5.513], [-3.93, 3.931, 5.513], [-3.93, 7.862, 5.513], [0.0, 0.0, 5.513], [-0.0, 3.931, 5.513], [-7.863, 9.825, 6.963], [-3.953, 5.903, 6.951], [-7.849, 5.888, 6.967], [0.014, 1.962, 6.941], [-0.006, 5.899, 6.97], [-1.937, 1.967, 8.363], [-2.003, 5.913, 8.374], [-9.834, 9.806, 8.395], [-5.89, 9.811, 8.383], [-5.89, 5.919, 8.419], [1.986, 3.933, 9.702], [-1.975, 3.945, 9.714], [-9.8, 7.82, 9.746], [-5.91, 3.936, 9.756], [-5.948, 7.882, 9.787], [0.012, 4.051, 11.019], [-7.834, 11.649, 11.056], [-3.966, 7.978, 11.078], [-3.924, 3.833, 11.073], [-7.912, 7.846, 11.206], [0.177, 1.967, 12.261], [-3.919, 5.919, 12.472], [0.05, 5.847, 12.798], [-7.825, 9.809, 12.812], [-7.886, 5.881, 12.828], [-1.897, 7.843, 13.881], [-5.946, 7.814, 14.069], [2.011, 3.631, 14.073], [-2.019, 3.96, 14.018], [-0.143, 1.832, 14.578], [-9.803, 7.56, 14.679], [-3.919, 5.993, 14.924], [-7.876, 9.6, 16.17], [-3.952, 3.704, 16.53], [-7.334, 7.019, 16.532], [-1.876, 5.639, 16.662], [1.334, 2.288, 16.719], [-0.604, 0.359, 16.749], [-5.312, 9.007, 16.66], [-2.717, 8.165, 16.544], [-1.285, 2.989, 16.691], [-9.855, 7.578, 18.167], [-4.613, 6.259, 17.806], [0.7, 4.972, 17.823], [-7.459, 5.479, 18.737], [-2.398, 4.085, 18.828], [-8.884, 10.486, 18.805], [-6.775, 8.434, 19.188], [-1.526, 7.166, 19.231], [-0.293, 1.989, 19.311], [-6.204, 5.877, 21.094], [-0.942, 4.681, 21.107], [-7.558, 10.967, 21.027], [-4.229, 7.839, 20.831], [-2.874, 2.634, 21.035], [-9.63, 9.079, 21.026], [-8.819, 6.522, 20.779], [-3.584, 5.242, 20.922], [1.617, 3.902, 20.948]]}, "structure_relaxed_in_r2scan": {"lattice_angstrom": [[3.93, 3.931, 0.0], [-11.791, 7.861, 0.0], [1.395, 1.663, 37.338]], "species": ["Y", "Y", "Y", "Pt", "Pt", "Pt", "Y", "Y", "Y", "Pt", "Pt", "Pt", "Pt", "Ga", "Pt", "Ga", "Ga", "Y", "Ga", "As", "As", "As", "As", "As", "Ga", "Ga", "Ga", "Ga", "Ga", "P", "P", "P", "P", "P", "Ga", "Ga", "Ga", "Ga", "Ga", "As", "As", "As", "As", "As", "Ga", "Ga", "Ga", "Ga", "Ga", "P", "P", "P", "P", "P", "Ga", "Ga", "Ga", "Ga", "Ga", "As", "As", "As", "As", "As", "Ga", "Ga", "Ga", "Ga", "Ga", "P", "P", "P", "P", "P", "Ga", "Ga", "Ga", "Ga", "Ga", "As", "As", "As", "As", "As", "Ga", "Ga", "Ga", "Ga", "Ga", "P", "P", "P", "P", "P", "Ga", "Ga", "Ga", "Ga", "Ga", "As", "As", "As", "As", "As", "Y", "Y", "Y", "Y", "Pt", "Y", "Pt", "Pt", "Pt", "Pt", "Pt", "Pt", "Pt", "Pt", "Pt", "Pt", "Y", "Y", "Y", "Pt", "Pt", "Pt", "Y", "Y", "Y", "Pt", "Pt", "Pt", "Pt", "Pt", "Pt", "Pt", "Pt", "Pt"], "cartesian_positions_angstrom": [[-2.993, 5.615, -14.833], [2.126, 4.116, -14.861], [-8.234, 6.739, -14.854], [-5.882, 4.762, -14.214], [-7.352, 9.477, -14.222], [-0.883, 3.711, -13.932], [-10.624, 8.927, -13.751], [-3.838, 2.572, -13.666], [-5.269, 7.773, -13.484], [-8.792, 10.747, -12.419], [-1.408, 1.637, -12.307], [-9.86, 6.745, -12.24], [-7.297, 5.831, -12.107], [-2.421, 7.402, -12.142], [-4.373, 5.529, -12.042], [0.755, 3.728, -11.984], [-7.978, 8.326, -11.896], [-2.014, 4.368, -11.092], [-11.375, 8.007, -10.705], [0.05, 6.159, -10.028], [-3.922, 9.074, -9.782], [0.037, 2.314, -9.736], [-4.018, 6.452, -9.686], [-7.882, 9.692, -9.715], [-2.032, 1.983, -8.362], [-5.866, 9.706, -8.332], [-1.909, 6.012, -8.339], [-5.968, 5.846, -8.292], [1.982, 1.992, -8.235], [-9.824, 7.806, -6.988], [-5.866, 3.939, -6.911], [-5.93, 7.805, -6.922], [1.976, 3.974, -6.945], [-1.972, 3.975, -7.004], [-7.861, 7.862, -5.61], [-3.93, 3.931, -5.61], [-3.93, 7.862, -5.61], [0.0, 0.0, -5.61], [0.0, 3.931, -5.61], [-7.861, 9.827, -4.171], [-3.93, 5.896, -4.171], [-7.861, 5.896, -4.171], [0.0, 1.965, -4.171], [0.0, 5.896, -4.171], [-9.826, 9.827, -2.731], [-5.896, 5.896, -2.731], [-5.896, 9.827, -2.731], [-1.965, 1.965, -2.731], [-1.965, 5.896, -2.731], [-9.826, 7.862, -1.39], [-5.896, 3.931, -1.39], [-5.896, 7.862, -1.39], [1.965, 3.931, -1.39], [-1.965, 3.931, -1.39], [-7.861, 7.862, -0.048], [-3.93, 3.931, -0.048], [-3.93, 7.862, -0.048], [0.0, 0.0, -0.048], [0.0, 3.931, -0.048], [-7.861, 9.827, 1.39], [-3.93, 5.896, 1.39], [-7.861, 5.896, 1.39], [0.0, 1.965, 1.39], [0.0, 5.896, 1.39], [-9.826, 9.827, 2.83], [-5.896, 5.896, 2.83], [-5.896, 9.827, 2.83], [-1.965, 1.965, 2.83], [-1.965, 5.896, 2.83], [-9.826, 7.862, 4.172], [-5.896, 3.931, 4.172], [-5.896, 7.862, 4.172], [1.965, 3.931, 4.172], [-1.965, 3.931, 4.172], [-7.861, 7.862, 5.513], [-3.93, 3.931, 5.513], [-3.93, 7.862, 5.513], [0.0, 0.0, 5.513], [0.0, 3.931, 5.513], [-7.859, 9.827, 6.958], [-3.951, 5.904, 6.944], [-7.846, 5.888, 6.963], [0.016, 1.964, 6.937], [-0.007, 5.9, 6.965], [-1.936, 1.973, 8.372], [-2.005, 5.914, 8.382], [-9.83, 9.814, 8.4], [-5.885, 9.808, 8.393], [-5.885, 5.914, 8.427], [1.975, 3.943, 9.697], [-1.981, 3.95, 9.715], [-9.793, 7.828, 9.736], [-5.904, 3.933, 9.755], [-5.936, 7.875, 9.787], [0.005, 4.052, 11.028], [-7.838, 11.667, 11.039], [-3.954, 7.953, 11.088], [-3.923, 3.84, 11.093], [-7.904, 7.846, 11.205], [0.216, 1.975, 12.246], [-3.909, 5.906, 12.478], [0.06, 5.849, 12.802], [-7.78, 9.826, 12.751], [-7.878, 5.884, 12.806], [-1.907, 7.865, 13.895], [-5.951, 7.835, 14.092], [2.055, 3.56, 14.082], [-2.02, 3.99, 14.072], [-0.176, 1.837, 14.547], [-9.799, 7.521, 14.746], [-3.944, 6.023, 14.945], [-7.868, 9.569, 16.291], [-3.971, 3.716, 16.532], [-7.328, 7.001, 16.515], [-1.854, 5.658, 16.652], [1.318, 2.253, 16.674], [-0.6, 0.344, 16.716], [-5.304, 9.03, 16.657], [-2.748, 8.155, 16.569], [-1.291, 2.974, 16.695], [-9.871, 7.573, 18.181], [-4.619, 6.247, 17.797], [0.686, 4.975, 17.761], [-7.433, 5.521, 18.737], [-2.417, 4.103, 18.788], [-8.94, 10.488, 18.793], [-6.779, 8.434, 19.174], [-1.524, 7.148, 19.241], [-0.318, 2.013, 19.315], [-6.206, 5.852, 21.104], [-0.945, 4.659, 21.088], [-7.555, 10.954, 20.986], [-4.235, 7.835, 20.797], [-2.874, 2.636, 21.001], [-9.641, 9.072, 21.018], [-8.803, 6.521, 20.785], [-3.576, 5.239, 20.924], [1.63, 3.898, 20.962]]}}, {"contact_face": "(100)", "contact_strains_percent": [2.8, 2.8], "area_angstrom2": 61.8, "formula": "As20Ga35P18Pt29Y18", "electron_barrier_eV": 0.86, "hole_barrier_eV": 0.95, "interface_energy_J_per_m2": null, "rough_electron_barriers_at_the_semiconductors_upper_and_lower_faces_from_the_field_in_its_middle_eV": [0.97, 0.75], "k_mesh": [4, 4, 1], "largest_force_eV_per_angstrom": 0.058, "relaxation_settled": true, "thickest_mixed_layer_angstrom": 1.5, "contact_atoms": 47, "contact_atoms_over_3.6_angstrom_from_the_semiconductors": 28, "structure_from_the_learned_potential": {"lattice_angstrom": [[7.861, 0.0, 0.0], [-0.0, 7.861, 0.0], [-2.674, 1.271, 40.184]], "species": ["Y", "Y", "Pt", "Pt", "Pt", "Pt", "Y", "Y", "Pt", "P", "Ga", "Ga", "P", "Y", "Ga", "Ga", "As", "As", "As", "As", "Ga", "Ga", "Ga", "Ga", "P", "P", "P", "P", "Ga", "Ga", "Ga", "Ga", "As", "As", "As", "As", "Ga", "Ga", "Ga", "Ga", "P", "P", "P", "P", "Ga", "Ga", "Ga", "Ga", "As", "As", "As", "As", "Ga", "Ga", "Ga", "Ga", "P", "P", "P", "P", "Ga", "Ga", "Ga", "Ga", "As", "As", "As", "As", "Ga", "Ga", "Ga", "Ga", "P", "P", "P", "P", "Ga", "Ga", "Ga", "As", "Y", "Y", "As", "As", "As", "Y", "Pt", "Pt", "Pt", "Pt", "Y", "Y", "Pt", "Pt", "Pt", "Pt", "Y", "Y", "Pt", "Pt", "Pt", "Pt", "Y", "Y", "Pt", "Pt", "Pt", "Pt", "Y", "Y", "Pt", "Pt", "Pt", "Pt", "Y", "Y", "Pt", "Pt", "Pt", "Pt"], "cartesian_positions_angstrom": [[5.814, 3.612, -15.353], [1.734, 7.599, -15.154], [0.618, 4.754, -14.377], [4.646, 0.545, -14.051], [2.674, 2.54, -13.976], [6.892, 6.928, -13.749], [3.903, 5.629, -13.306], [7.853, 1.961, -13.138], [5.11, 2.821, -12.707], [6.572, 4.673, -12.724], [2.884, 0.689, -12.274], [1.009, 6.676, -12.206], [1.916, 4.079, -12.19], [5.821, 7.83, -11.202], [-0.01, 4.097, -10.773], [3.812, 3.83, -10.771], [7.756, 1.839, -9.903], [4.018, 6.024, -9.822], [3.797, 1.659, -9.806], [0.102, 6.215, -9.708], [5.849, 1.944, -8.326], [1.849, 1.895, -8.334], [2.058, 5.959, -8.288], [5.903, 5.899, -8.267], [5.892, 0.004, -6.941], [5.898, 3.908, -6.993], [1.967, 7.868, -6.921], [1.964, 3.92, -7.031], [0.0, 0.0, -5.61], [7.861, 3.931, -5.61], [3.93, 7.862, -5.61], [3.93, 3.931, -5.61], [0.0, 1.965, -4.171], [-0.0, 5.896, -4.171], [3.93, 1.965, -4.171], [3.93, 5.896, -4.171], [5.896, 1.965, -2.731], [5.896, 5.896, -2.731], [1.965, 1.965, -2.731], [1.965, 5.896, -2.731], [5.896, 0.0, -1.39], [5.896, 3.931, -1.39], [1.965, 7.862, -1.39], [1.965, 3.931, -1.39], [0.0, 0.0, -0.048], [7.861, 3.931, -0.048], [3.93, 7.862, -0.048], [3.93, 3.931, -0.048], [0.0, 1.965, 1.39], [-0.0, 5.896, 1.39], [3.93, 1.965, 1.39], [3.93, 5.896, 1.39], [5.896, 1.965, 2.83], [5.896, 5.896, 2.83], [1.965, 1.965, 2.83], [1.965, 5.896, 2.83], [5.896, 0.0, 4.172], [5.896, 3.931, 4.172], [1.965, 7.862, 4.172], [1.965, 3.931, 4.172], [0.0, 0.0, 5.513], [7.861, 3.931, 5.513], [3.93, 7.862, 5.513], [3.93, 3.931, 5.513], [0.021, 1.975, 6.974], [0.01, 5.883, 7.001], [3.92, 1.981, 6.902], [3.918, 5.88, 6.943], [5.856, 1.998, 8.325], [5.85, 5.851, 8.402], [2.02, 1.964, 8.398], [2.011, 5.874, 8.455], [5.704, 0.05, 9.642], [2.222, 0.043, 9.79], [5.786, 3.875, 9.797], [2.008, 3.874, 9.828], [0.019, 7.623, 10.195], [7.812, 3.841, 11.015], [3.891, 3.836, 11.346], [7.848, 6.061, 12.027], [5.794, 0.158, 12.465], [1.944, 0.034, 12.765], [7.822, 2.223, 12.936], [3.985, 5.74, 13.083], [3.809, 2.155, 13.244], [6.858, 4.792, 14.248], [5.998, 1.962, 14.79], [2.035, 5.813, 14.813], [7.574, 7.583, 14.987], [4.131, 4.059, 14.989], [1.565, 2.581, 15.346], [4.629, 7.154, 15.708], [0.268, 5.644, 16.788], [1.928, 7.856, 16.672], [4.087, 1.994, 16.788], [6.037, 3.851, 16.925], [3.012, 4.818, 17.645], [7.046, 1.033, 17.526], [3.97, 7.793, 18.544], [0.072, 3.907, 18.787], [6.095, 5.978, 18.562], [2.027, 1.931, 18.546], [5.053, 2.88, 19.543], [1.075, 6.877, 19.5], [4.06, 5.839, 20.38], [0.173, 1.874, 20.528], [5.949, 7.907, 20.413], [2.151, 3.817, 20.476], [7.003, 4.898, 21.378], [3.022, 0.994, 21.368], [0.082, 7.736, 22.336], [4.145, 3.9, 22.262], [2.089, 5.855, 22.253], [6.025, 1.896, 22.363], [1.058, 2.905, 23.274], [5.021, 6.925, 23.126], [0.204, 5.825, 24.246], [4.005, 2.016, 24.236], [2.183, 7.82, 24.164], [6.087, 3.902, 24.14]]}, "structure_relaxed_in_r2scan": {"lattice_angstrom": [[7.861, 0.0, 0.0], [0.0, 7.861, 0.0], [-2.725, 1.238, 40.211]], "species": ["Y", "Y", "Pt", "Pt", "Pt", "Pt", "Y", "Y", "Pt", "P", "Ga", "Ga", "P", "Y", "Ga", "Ga", "As", "As", "As", "As", "Ga", "Ga", "Ga", "Ga", "P", "P", "P", "P", "Ga", "Ga", "Ga", "Ga", "As", "As", "As", "As", "Ga", "Ga", "Ga", "Ga", "P", "P", "P", "P", "Ga", "Ga", "Ga", "Ga", "As", "As", "As", "As", "Ga", "Ga", "Ga", "Ga", "P", "P", "P", "P", "Ga", "Ga", "Ga", "Ga", "As", "As", "As", "As", "Ga", "Ga", "Ga", "Ga", "P", "P", "P", "P", "Ga", "Ga", "Ga", "As", "Y", "Y", "As", "As", "As", "Y", "Pt", "Pt", "Pt", "Pt", "Y", "Y", "Pt", "Pt", "Pt", "Pt", "Y", "Y", "Pt", "Pt", "Pt", "Pt", "Y", "Y", "Pt", "Pt", "Pt", "Pt", "Y", "Y", "Pt", "Pt", "Pt", "Pt", "Y", "Y", "Pt", "Pt", "Pt", "Pt"], "cartesian_positions_angstrom": [[5.812, 3.625, -15.329], [1.819, 7.616, -15.25], [0.812, 4.935, -14.178], [4.646, 0.579, -14.233], [2.745, 2.534, -14.066], [6.664, 6.758, -13.806], [3.803, 5.59, -13.33], [7.876, 1.934, -13.208], [5.115, 2.736, -12.678], [6.537, 4.612, -12.705], [2.931, 0.64, -12.408], [0.879, 6.879, -12.365], [1.924, 3.874, -12.18], [5.759, 7.882, -11.239], [-0.029, 4.085, -10.77], [3.872, 3.802, -10.783], [7.725, 1.85, -9.864], [4.024, 6.001, -9.827], [3.813, 1.652, -9.739], [0.104, 6.253, -9.774], [5.832, 1.949, -8.291], [1.833, 1.918, -8.329], [2.045, 5.963, -8.326], [5.932, 5.89, -8.297], [5.898, -0.01, -6.936], [5.903, 3.922, -6.963], [1.964, 7.869, -6.924], [1.958, 3.938, -7.02], [0.0, 0.0, -5.61], [7.861, 3.931, -5.61], [3.93, 7.862, -5.61], [3.93, 3.931, -5.61], [0.0, 1.965, -4.171], [0.0, 5.896, -4.171], [3.93, 1.965, -4.171], [3.93, 5.896, -4.171], [5.896, 1.965, -2.731], [5.896, 5.896, -2.731], [1.965, 1.965, -2.731], [1.965, 5.896, -2.731], [5.896, 0.0, -1.39], [5.896, 3.931, -1.39], [1.965, 7.862, -1.39], [1.965, 3.931, -1.39], [0.0, 0.0, -0.048], [7.861, 3.931, -0.048], [3.93, 7.862, -0.048], [3.93, 3.931, -0.048], [0.0, 1.965, 1.39], [0.0, 5.896, 1.39], [3.93, 1.965, 1.39], [3.93, 5.896, 1.39], [5.896, 1.965, 2.83], [5.896, 5.896, 2.83], [1.965, 1.965, 2.83], [1.965, 5.896, 2.83], [5.896, 0.0, 4.172], [5.896, 3.931, 4.172], [1.965, 7.862, 4.172], [1.965, 3.931, 4.172], [0.0, 0.0, 5.513], [7.861, 3.931, 5.513], [3.93, 7.862, 5.513], [3.93, 3.931, 5.513], [0.018, 1.975, 6.974], [0.009, 5.882, 6.995], [3.92, 1.978, 6.901], [3.92, 5.886, 6.948], [5.852, 1.996, 8.348], [5.857, 5.861, 8.421], [2.023, 1.962, 8.408], [2.005, 5.873, 8.463], [5.701, 0.052, 9.673], [2.223, 0.035, 9.787], [5.796, 3.887, 9.793], [2.02, 3.881, 9.821], [0.022, 7.635, 10.225], [7.826, 3.816, 11.013], [3.907, 3.865, 11.36], [7.841, 6.023, 12.044], [5.812, 0.112, 12.514], [2.003, -0.052, 12.76], [7.857, 2.159, 12.891], [4.014, 5.729, 13.153], [3.845, 2.113, 13.154], [6.976, 4.738, 14.319], [6.067, 1.947, 14.826], [1.998, 5.7, 14.873], [7.704, 7.619, 14.914], [4.147, 4.006, 14.982], [1.712, 2.464, 15.215], [4.743, 7.026, 15.856], [0.197, 5.792, 16.848], [2.047, 7.833, 16.622], [4.169, 1.936, 16.808], [5.949, 3.965, 16.967], [2.9, 4.742, 17.631], [7.149, 1.103, 17.46], [3.872, 7.821, 18.684], [-0.002, 4.002, 18.801], [6.039, 6.118, 18.574], [1.985, 1.972, 18.459], [5.026, 2.835, 19.529], [1.066, 6.917, 19.527], [4.044, 5.754, 20.417], [0.116, 1.848, 20.437], [5.854, 7.893, 20.558], [2.099, 3.773, 20.463], [6.894, 4.947, 21.335], [2.997, 0.986, 21.425], [0.114, 7.774, 22.342], [4.052, 3.804, 22.308], [2.036, 5.798, 22.243], [6.096, 1.998, 22.408], [1.003, 3.007, 23.223], [4.985, 6.884, 23.224], [0.179, 5.829, 24.246], [4.094, 1.936, 24.31], [2.211, 7.734, 24.148], [5.962, 4.041, 24.213]]}}], "notes_on_the_results": {"why_null": "Values of interface_energy_J_per_m2 and interface_energy_with_no_reservoir_J_per_m2 that aren't known to be sound are left out.", "notes": ["in cell 2 the two interfaces together are rich in the semiconductor's anions, as the search could choose among a face's endings and add atoms; a real contact with fewer to draw on could have another barrier", "the search could add or remove atoms at the chemical potentials given, as if from a reservoir", "along (001) this ordered alloy is a stack of pure planes, and the search tried only three of each face's four endings, so which parent compound's layer meets the contact, and a surplus of up to a plane, may come from that limit or from only a slight preference"]}, "run_times": ["structure search with the learned potential PET-MAD, 2 runs (120 to 138 atoms): 642 to 755 s each on 16 vCPUs (AMD EPYC).", "r²SCAN relaxation of a contact's cell in our DFT code (138 atoms): 153 s on 32 vCPUs (Intel Xeon).", "r²SCAN single point of a contact's cell in our DFT code, 2 runs (120 to 138 atoms): 82 to 94 s each on 32 vCPUs (AMD EPYC).", "r²SCAN single point of the bulk semiconductor in our DFT code (4 atoms): 52 s on 16 vCPUs (Intel Xeon).", "r²SCAN single points of the bulk references in our DFT code, 4 runs (2 to 6 atoms): 3 to 46 s each on 8 vCPUs (AMD EPYC, Intel Xeon).", "r²SCAN single points of the bulk references in our DFT code, 3 runs (1 to 4 atoms): 4 to 7 s each on 16 vCPUs (AMD EPYC).", "r²SCAN relaxation of a contact's cell in our DFT code (120 atoms): 216 s on 16 vCPUs (AMD EPYC)."]}